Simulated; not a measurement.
{"title": "Be dissolved in β-W", "series": ["Be in elemental metals, between the sites", "Be in elemental metals, on the host's site", "Guests in β-W, between the sites", "Guests in β-W, on the host's site"], "method": "Plane-wave PAW DFT in our DFT code, in a neutral periodic cell of the ideal crystal, of fixed size, at 0 K, with no zero-point energy or spin–orbit coupling. The learned potential PET-OMat-S 1.0 proposed starting structures, and gives none of the values. r²SCAN relaxed them with quicker settings: a 2×2×2 k-mesh, a smearing of 0.2 eV, coarser grids, larger cores for a host's late metals, and plane waves that fade out around 390 eV. r²SCAN's energies are single points at those structures, on a 5×5×5 mesh (interpolated from a coarser one) with that cutoff at 390 eV and a search for lower electronic and magnetic states, and are extrapolated from a smearing of 0.1 eV to none. PBEsol, RPBE and optB86b-vdW gave single points on the coarse mesh, with spin only where r²SCAN has moments and with those structures stretched to each one's own lattice, and take r²SCAN's correction for the mesh.", "definitions": "A solution energy is that of putting one guest atom in the crystal, and is positive where that costs energy. The guest comes from hexagonal close-packed Be. A removed host atom joins the host. A relaxation volume is by how much the defect would swell a free crystal, from the cell's pressure. The strain energy is roughly what that swelling would take off the solution energy, and hasn't been taken off. A route's highest saddle includes the making of any vacancy, and so is its activation energy in equilibrium, along its easiest direction. Routes and sites that aren't listed aren't compared, and may be lower.", "known_errors": "These solution energies haven't been checked against measurements. Fast diffusers' activation energies in Ti and Zr were on average 24% off the measured ones. That misses our mark for the values. In metals, solutes' activation energies by vacancies were on average 6% off the measured ones, and their differences 74%. That misses our mark for the differences. In tests, a final mesh 1.6 times as dense moved 9 solution energies by 0.03 eV on average (0.9% of their size, and 0.06 eV at most). Cells of twice the size moved 15 solution energies by 0.05 eV on average (1.4% of their size, and 0.19 eV at most). VASP in our DFT code's place moved 9 solution energies by 0.01 eV on average (0.3% of their size, and 0.03 eV at most).", "host": {"name": "β-W", "structure": "A15 (the β phase)", "space_group": "Pm-3n (223)", "r²SCAN lattice constants, Å": [5.054, 5.054, 5.054], "r²SCAN bulk modulus, GPa": 314, "supercell": "128 sites, at least 14.29 Å from their images"}, "sites": {"on the W site": {"solution energy, eV": {"r²SCAN": 1.03, "PBEsol": 0.97, "RPBE": 0.98, "optB86b-vdW": 0.99}, "agreement": "r²SCAN, PBEsol, RPBE and optB86b-vdW put it from 0.97 to 1.03 eV, a spread of 6% of r²SCAN's value.", "in r²SCAN": {"guest's nearest atoms' distances, Å": {"W": [2.77, 2.77, 2.77, 2.77, 2.77, 2.77, 2.77, 2.77, 2.77, 2.77, 2.77, 2.77]}, "guest's Bader charge, e": 1.01, "guest's Bader volume, Å³": 4.8, "guest's moment, μB": 0.0, "relaxation volume, Å³": -6.6, "those distances in the perfect crystal, Å": {"W": [2.83, 2.83, 2.83, 2.83, 2.83, 2.83, 2.83, 2.83, 2.83, 2.83, 2.83, 2.83]}, "guest's distance from the site, Å": 0.0, "largest move of a host atom, Å": 0.06, "strain energy of the fixed cell, eV": 0.02, "atoms around the guest (x y z from it, Å)": "W 0.00 -2.46 1.26; W 2.46 -1.26 0.00; W 0.00 -2.46 -1.26; W 1.26 0.00 2.46; W -2.46 -1.26 0.00; W 0.00 2.46 1.26; W -1.26 0.00 -2.46; W -1.26 0.00 2.46; W 0.00 2.46 -1.26; W -2.46 1.26 0.00; W 1.26 0.00 -2.46; W 2.46 1.26 0.00", "each Wyckoff site's energy over the lowest, with the quicker settings, eV": [["2a", 0.0], ["6c", 0.5]]}}, "added, as an interstitial": {"solution energy, eV": {"r²SCAN": 3.68, "PBEsol": 3.59, "RPBE": 3.46, "optB86b-vdW": 3.49}, "agreement": "r²SCAN, PBEsol, RPBE and optB86b-vdW put it from 3.46 to 3.68 eV, a spread of 6% of r²SCAN's value.", "in r²SCAN": {"form": "The guest lies off the sites, 1.56 Å from the nearest.", "guest's nearest atoms' distances, Å": {"W": [2.02, 2.02, 2.29, 2.29, 2.42, 2.51, 2.51]}, "guest's Bader charge, e": 1.19, "guest's Bader volume, Å³": 2.6, "guest's moment, μB": 0.0, "relaxation volume, Å³": 9.5, "atoms around the guest (x y z from it, Å)": "W -1.00 -1.66 0.59; W 0.59 1.66 -0.99; W 1.73 -1.26 -0.81; W -0.81 1.27 1.72; W 1.71 0.00 1.71; W -0.80 -1.27 -2.01; W -2.01 1.27 -0.80; W -0.83 -1.29 3.06; W 3.06 1.29 -0.83", "strain energy of the fixed cell, eV": 0.04}}}, "compared": {"lowest of these sites": {"r²SCAN": "W site", "PBEsol": "W site", "RPBE": "W site", "optB86b-vdW": "W site"}, "each route's highest saddle over the guest on its lowest site, eV": {"as an interstitial": {"r²SCAN": 2.97, "PBEsol": 2.95, "RPBE": 2.79, "optB86b-vdW": 2.83}, "by vacancies": {"r²SCAN": 6.34, "PBEsol": 6.19, "RPBE": 5.81, "optB86b-vdW": 5.96}}, "lowest of these routes": {"r²SCAN": "as an interstitial", "PBEsol": "as an interstitial", "RPBE": "as an interstitial", "optB86b-vdW": "as an interstitial"}}, "run_times": ["r²SCAN relaxation of the perfect supercell, in our DFT code (128 atoms): 149 s on 16 vCPUs (AMD EPYC).", "r²SCAN single points at the full cutoff, on the fine mesh with a search for lower electronic states, and on the coarse mesh, in our DFT code (128 atoms): 1,585 s on 16 vCPUs (AMD EPYC).", "single points in PBEsol, RPBE, optB86b-vdW, in our DFT code (128 atoms): 244 s on 8 vCPUs (AMD EPYC).", "relaxations of a reference crystal or molecule in each functional, in our DFT code, 6 runs (1 to 8 atoms): 4 to 27 s each on 8 vCPUs (AMD EPYC, Intel Xeon).", "a search for single sites' forms with the learned potential PET-OMat-S 1.0, which only proposes structures (128 atoms): 98 s on 4 vCPUs (AMD EPYC).", "r²SCAN relaxations of one site, in our DFT code (128 atoms): 441 s on 8 vCPUs (AMD EPYC 9755).", "r²SCAN single points at the full cutoff, on the fine mesh with a search for lower electronic states, and on the coarse mesh, in our DFT code, 4 runs (128 to 129 atoms): 41 to 48 s each on one H100.", "single points in PBEsol, RPBE, optB86b-vdW, in our DFT code, 2 runs (128 to 129 atoms): 11 to 24 s each on one H100.", "a search for forms and paths with the learned potential PET-OMat-S 1.0, which only proposes structures (129 atoms): 435 s on 8 vCPUs (Intel Xeon).", "a stretch of the search for the lowest path, which is many r²SCAN relaxations and elastic bands, in our DFT code (129 atoms): 92 s on one H100."]}